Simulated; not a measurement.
{"formula": "Zr2CoCu", "space_group": "P2_1/m", "property": "orbital make-up of the electronic states", "method": {"name": "r²SCAN, with Löwdin's projections of the states", "program": "our DFT code", "known_error": "In our tests on 61 crystals, our DFT code and VASP agreed within 0.05 eV on a centre and 1 point on a share nine times in ten, but another choice of orbitals often changes a share by 10 to 60% of itself, and typically moves a centre by 0.1 eV, or by 0.3 for an early metal's d and 0.7 for a metal's p."}, "notes": ["Our DFT code projects the states on free atoms' orbitals, made orthogonal by Löwdin's method, and our own script averages over energy, so counts and shares are approximate.", "A shell's centre is the mean energy of the middle 80% of its filled states, over all its element's atoms, and its marks are the means around their 10% and 90% points. Its count includes its share of the bonds, so a formally empty shell has one too.", "Energies are from the Fermi level, and states are counted down to −12 eV, or −17 for Zr 4d. A shell may have gaps between its marks, so its centre is a mean and needn't be a level. Weight in a distant band can pull a mark far out, and the centre too.", "Densities of states are of both spins, and are converged to about 5%, except beside narrow peaks and in dips. Those at the Fermi level are averaged over about 0.1 eV, so beside a steep edge they take in its tail.", "The rest of the states lies in shells that aren't named, such as most elements' outer s, or in no orbital, as between the atoms. Most metals' empty p shells aren't projected on, so their neighbours' counts and shares take in part of that weight.", "The remaining notes are on the crystal's structure and ground state.", "r²SCAN puts the magnetic metals Cr, Fe and Co too low in energy beside many of their compounds, so one that has been made can seem unstable, most of all where that element is among its competing phases."], "caution": "The crystal's structure or ground state is in some doubt; see the notes after the results.", "values": {"filled_shells": {"Zr 4d": {"electrons_per_atom": 3.2, "centre_eV": -2.05, "lower_mark_eV": -4.3, "upper_mark_eV": -0.4}, "Co 3d": {"electrons_per_atom": 7.9, "centre_eV": -1.87, "lower_mark_eV": -3.1, "upper_mark_eV": -0.9}, "Cu 3d": {"electrons_per_atom": 9.6, "centre_eV": -3.69, "lower_mark_eV": -4.1, "upper_mark_eV": -2.5}}, "states_at_the_fermi_level_per_eV_per_atom": 0.65, "mean_states_per_eV_per_atom_in_ranges_from_the_fermi_level": {"−1.5 to 0 eV": 0.96, "−0.3 to 0 eV": 0.69, "0 to 0.3 eV": 0.62, "0 to 1.5 eV": 0.88}, "shares_at_the_fermi_level_percent": {"Zr 4d": 61, "Co 3d": 14, "Cu 3d": 4, "the rest": 21}, "states_at_the_fermi_level_per_eV_per_atom_of_its_element": {"Zr 4d": 0.79, "Co 3d": 0.38, "Cu 3d": 0.11}}, "structure": {"cell": {"a": 5.419, "b": 4.131, "c": 6.563, "beta": 113.13}, "sites": [["Zr", "2e", 0.2125, 0.25, 0.4254], ["Zr", "2e", 0.2329, 0.25, 0.9137], ["Co", "2e", 0.6595, 0.25, 0.294], ["Cu", "2e", 0.6708, 0.25, 0.8001]], "relaxed_in": "r²SCAN", "starting_structure": "a calculated one from the Open Quantum Materials Database"}, "ground_state": {"method": "r²SCAN", "program": "our DFT code", "energy_above_hull_meV_per_atom": 37, "magnetic_order": "antiferromagnetic"}, "notes_on_the_results": {"notes": ["Within 1.5 eV of the Fermi level the density of states, per eV and atom and averaged over about 0.1 eV, is highest (1.89) at the lower end of that range. Within 1.5 eV of the Fermi level it is lowest (0.61) at +0.15 eV.", "The remaining notes are on the crystal's structure and ground state.", "Only some starts reach its moments, and DFT often gives such a metal moments that the real one lacks, so this one's may not be real."]}, "run_times": {"this_property": ["Our DFT code, r²SCAN single point with density of states, 2 runs (16 atoms, 216 k-points, 1,120-point k-mesh for the density of states, spin-polarised): 3.3 to 4.1 min each on 16 vCPUs (AMD EPYC)."]}}